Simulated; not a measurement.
{"formula": "LaGdV2O8", "space_group": "I-4m2", "property": "Mössbauer parameters", "of": {"nucleus": "155Gd"}, "method": {"name": "r²SCAN", "program": "dft", "known_error": "In our tests its isomer shifts missed 17 measured ones by 0.02 mm/s on average, of a range of 0.7."}, "notes": ["The parameters are for atoms at rest. Velocities are for the γ ray of 86.5 keV. The coupling is eQVzz, for the ground level's tabulated quadrupole moment Q of +1270 mb (Stone, IAEA, INDC(NDS)-0833, 2021).", "The isomer shift is against a source in SmPd₃, from the density at the nucleus by a straight line that is fitted to the measured shifts of 17 sites. Thirteen of those sites are in closely related silicides, and none is in an oxide. In our tests on three metals, Vzz was 0.4 to 1.6 times the measured one.", "Spin–orbit coupling is left out, which can move the gradients at and beside Gd. In our tests it moved some heavy elements' by next to nothing, and Bi's in Bi₂Se₃ by over half.", "The gradients are those of the magnetic state, whose order, uneven filling of the orbitals or slight distortion can give a site a gradient or an asymmetry that the structure's symmetry forbids.", "The remaining notes are on the crystal's structure and ground state.", "In a wide-gap oxide of Ti, V, Nb, Ta, Mo or W, the gap in r²SCAN is typically 0 to 15% below the measured edge of absorption, by our tests.", "r²SCAN can choose the wrong magnetic order, or give one to a crystal that really has none."], "caution": "The crystal's structure or ground state is in some doubt; see the notes after the results.", "structure": {"cell": {"a": 7.342, "c": 6.442}, "sites": [["La", "2a", 0, 0, 0], ["Gd", "2c", 0, 0.5, 0.25], ["V", "2b", 0, 0, 0.5], ["V", "2d", 0, 0.5, 0.75], ["O", "8i", 0.183, 0, 0.6649], ["O", "8i", 0.3237, 0, 0.0771]], "relaxed_in": "r²SCAN", "starting_structure": "a guess, made by putting other elements into another crystal's structure, and relaxing or resizing it with learned potentials"}, "values": {"sites": {"Gd": {"isomer_shift_mm_per_s": 0.63, "quadrupole_coupling_mm_per_s": 0.58, "Vzz_1e21_V_per_m2": 1.33, "asymmetry": 0, "Vzz_axis": "along c"}}}, "ground_state": {"method": "r²SCAN", "program": "dft", "energy_above_hull_meV_per_atom": 10, "magnetic_order": "ferromagnetic", "kind_of_order_is_decided_in_this_method": false}, "notes_on_the_results": {"notes": ["No hyperfine field is given, since in our tests at Eu and Gd its contact part was 3 to 8 times the whole measured field.", "The remaining notes are on the crystal's structure and ground state.", "The magnetic order is undecided, since the lowest states are too close to rank with confidence."]}, "run_times": {"this_property": ["r²SCAN single point with electric field gradients (12 atoms, 256 k-points, spin-polarised): 83 s on 4 vCPUs (Intel Xeon)."]}}